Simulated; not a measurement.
{"formula": "Rb2Sc2PaS6", "space_group": "C2/m", "property": "orbital make-up of the electronic states", "method": {"name": "r²SCAN+rVV10, with Löwdin's projections of the states", "program": "our DFT code", "known_error": "In our tests on 61 crystals, our DFT code and VASP agreed within 0.05 eV on a centre and 1 point on a share nine times in ten, but another choice of orbitals often changes a share by 10 to 60% of itself, and typically moves a centre by 0.1 eV, or by 0.3 for an early metal's d and 0.7 for a metal's p."}, "notes": ["Our DFT code projects the states on free atoms' orbitals, made orthogonal by Löwdin's method, and our own script averages over energy, so counts and shares are approximate.", "A shell's centre is the mean energy of the middle 80% of its filled states, over all its element's atoms, and its marks are the means around their 10% and 90% points. Its count includes its share of the bonds, so a formally empty shell has one too.", "Energies are from the valence-band top, and states are counted down to −12 eV, or −17 for Rb 4p, Sc 3d, Pa 6d and S 3p. A shell may have gaps between its marks, so its centre is a mean and needn't be a level. Weight in a distant band can pull a mark far out, and the centre too.", "In reality the 5f states of Pa are much changed by spin–orbit coupling and by correlation, which are left out, so their figures are only a rough guide.", "The shares of the highest filled and the lowest empty state are means over any states that are degenerate with them. Those within 0.3 eV can differ, since a flatter band nearby can outweigh that state.", "The rest of the states lies in shells that aren't named, such as most elements' outer s, or in no orbital, as between the atoms. Most metals' empty p shells aren't projected on, so their neighbours' counts and shares take in part of that weight.", "The d shells of Sc and Pa are wide enough to take in part of the neighbours' states, so their weight in the filled states can be too high.", "These states are calculated without spin–orbit coupling, which would split Rb 4p.", "The remaining notes are on the crystal's structure and ground state.", "Few compounds of Pa have been made, so a missing competing phase is likelier than usual.", "A partly filled 5f shell has several states in r²SCAN, and a calculation can end in one that is up to 0.1 eV per atom above the lowest, with another gap and another ranking of the magnetic orders.", "r²SCAN puts the filled 5f levels of protactinium too high and the empty ones too low, so the real gap may be much wider than r²SCAN's.", "The ground state's two gaps alone don't show whether spin–orbit coupling has inverted the bands.", "With spin–orbit coupling a gap in r²SCAN+rVV10 is usually too narrow, unless the bands are inverted, so it needn't be nearer the real one than the gap without.", "r²SCAN+rVV10 can choose the wrong magnetic order, or give one to a crystal that really has none."], "caution": "The crystal's structure or ground state is in some doubt; see the notes after the results.", "values": {"filled_shells": {"Rb 4p": {"electrons_per_atom": 6.0, "centre_eV": -12.28, "lower_mark_eV": -12.9, "upper_mark_eV": -12.1}, "Sc 3d": {"electrons_per_atom": 1.6, "centre_eV": null, "lower_mark_eV": null, "upper_mark_eV": -3.0}, "Pa 6d": {"electrons_per_atom": 2.4, "centre_eV": null, "lower_mark_eV": null, "upper_mark_eV": -3.5}, "Pa 5f": {"electrons_per_atom": 1.8, "centre_eV": -1.43, "lower_mark_eV": -3.8, "upper_mark_eV": 0.0}, "S 3p": {"electrons_per_atom": 4.8, "centre_eV": -3.71, "lower_mark_eV": -4.9, "upper_mark_eV": -2.6}}, "shares_within_0.3_eV_of_the_valence_band_top_percent": {"Pa 5f": 92, "Sc 3d": 5, "S 3p": 1, "Pa 6d": 1, "the rest": 1}, "shares_within_0.3_eV_of_the_conduction_band_bottom_percent": {"Sc 3d": 55, "Pa 5f": 16, "Pa 6d": 12, "S 3p": 8, "the rest": 9}, "shares_of_the_highest_filled_state_percent": {"Pa 5f": 99}, "shares_of_the_lowest_empty_state_percent": {"Sc 3d": 55, "Pa 6d": 23, "S 3p": 10, "the rest": 12}, "other_spins_edge_below_the_valence_band_top_eV": 2.23, "other_spins_edge_above_the_conduction_band_bottom_eV": 0.09, "top_and_bottom_have_opposite_spins": false}, "structure": {"cell": {"a": 6.672, "b": 11.631, "c": 8.059, "beta": 105.94}, "sites": [["Rb", "4g", 0, 0.1656, 0], ["Sc", "4h", 0, 0.3334, 0.5], ["Pa", "2c", 0, 0, 0.5], ["S", "4i", 0.2853, 0, 0.315], ["S", "8j", 0.2329, 0.1729, 0.6841]], "relaxed_in": "r²SCAN+rVV10", "starting_structure": "a calculated one from the Alexandria database"}, "ground_state": {"method": "r²SCAN+rVV10", "program": "our DFT code", "energy_above_hull_meV_per_atom": 10, "magnetic_order": "ferromagnetic", "kind_of_order_is_decided_in_this_method": false}, "notes_on_the_results": {"notes": ["Part of Sc 3d lies far down, among the s bands, which pull its lower mark down to −10.2 eV, and can pull its centre too, which comes out at −4.18 eV, so neither is given as a value.", "Part of Pa 6d lies far down, among the s bands, which pull its lower mark down to −13.7 eV, and can pull its centre too, which comes out at −6.04 eV, so neither is given as a value.", "The highest energy at which Rb 4p holds most of the states is −11.92 eV, and the next band begins 6.30 eV above that.", "The remaining notes are on the crystal's structure and ground state.", "The ground state's moments on protactinium are the spins alone, without the orbital moments that spin–orbit coupling brings. The real moments on protactinium, and their order, may be quite different, or they may vanish.", "The magnetic order is undecided, since the lowest states are too close to rank with confidence."]}, "run_times": {"this_property": ["Our DFT code, r²SCAN+rVV10 single point with density of states (11 atoms, 100 k-points, 700-point k-mesh for the density of states, spin-polarised): 55 s on 16 vCPUs (AMD EPYC)."]}}